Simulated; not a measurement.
{"formula": "Ca3Ni6RuB2", "space_group": "R-3m", "property": "plasma frequency and Fermi velocity", "method": {"name": "r²SCAN", "program": "The DFT code and BoltzTraP2 26.3.1", "known_error": "In our tests on 28 metals, its plasma frequencies missed the measured ones by 13% in the median and were mostly too high, most of all in the magnets Fe and FeSn, at 1.7 and 2.6 times the measured."}, "notes": ["BoltzTraP2 interpolated the bands from 132 irreducible k-points. The sums over the Fermi surface are at 300 K, without spin–orbit coupling. The plasma frequency is Drude's, unscreened. All electrons are taken to have one mean free path λ, which isn't calculated. Correlations that make electrons heavier are left out."], "values": {"plasma_frequency_eV": 2.83, "rms_fermi_velocity_1e5_m_per_s": 2.36, "resistivity_times_mean_free_path_1e-16_ohm_m2": 15.4, "lowest_plasma_frequency_eV": 2.56, "highest_plasma_frequency_eV": 3.3, "resistivity_times_mean_free_path_along_best_axis_1e-16_ohm_m2": 11.3, "resistivity_times_mean_free_path_along_worst_axis_1e-16_ohm_m2": 18.9}, "structure": {"cell": {"a": 5.102, "c": 21.534}, "sites": [["Ca", "3a", 0, 0, 0], ["Ca", "6c", 0, 0, 0.146], ["Ni", "18h", 0.1617, 0.8383, 0.3969], ["Ru", "3b", 0, 0, 0.5], ["B", "6c", 0, 0, 0.3308]], "relaxed_in": "r²SCAN", "starting_structure": "a calculated one, made by putting other elements into a structure from the Materials Project or the Crystallography Open Database and relaxing it with the learned potential PET-OMat"}, "ground_state": {"method": "r²SCAN", "program": "dft", "energy_above_hull_meV_per_atom": 42, "magnetic_order": "none"}, "notes_on_the_results": {"notes": ["The plasma frequency is 2.56 eV in the ab plane and 3.30 along c, with a root mean square of 2.83. On their own k-mesh, these sums have 0.74 states per eV and atom at the Fermi level.", "The resistivity times λ is 18.9 × 10⁻¹⁶ Ω m² in the ab plane and 11.3 along c, with a harmonic mean of 15.4."]}, "run_times": {"this_property": ["r²SCAN single point with band energies (12 atoms, 320 k-points, bands at 58 k-points): 25 s on 4 vCPUs (Intel Xeon).", "r²SCAN single point with band energies, 2 runs (12 atoms, 320 k-points): 15 s (bands at 132 k-points) and 16 s (bands at 320 k-points) on 16 vCPUs.", "BoltzTraP2, band interpolation and Boltzmann transport, 2 runs (12 atoms, 7 bands): 4 s (58 irreducible k-points) and 4 s (132 irreducible k-points) on 4 vCPUs (AMD EPYC).", "Together these used 10 vCPU-minutes."]}}